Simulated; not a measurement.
{"series": "O K edges: perfect cells of amorphous In–Ga–Zn oxide (In:Ga:Zn = 3:1:1)", "what_changes": "the cell, or the atom", "about": "These values are gathered from the members' own records, and the series may have further members that aren't given here. A pair of members is compared in the methods that have both. The methods disagree on it if two put it in opposite orders, each by more than any stated margin, and it's otherwise too close to tell if one is within that margin. Signs are counted likewise. A percentage is null where the mean size is within the margin. Agreement between methods doesn't show that they're right.", "quantities": [{"quantity": "the edge of an O drawn at random, in eV", "methods_and_checks": ["Plane-wave PAW DFT in VASP 6.6.1, with the potentials In_d, Ga_d_GW, Zn, O and H, at 450 eV, in a periodic amorphous cell of about 72 metal atoms, made self-consistent at the one k-point (¼, ¼, ¼). Each run begins with a rough one in PBEsol, which in a charged cell gives a BRMIX warning, as it starts from neutral atoms. Every run is a single point at a structure that r²SCAN relaxed in our DFT code, in a cell that a learned potential had quenched. The O K edge is the absorption of X-rays by one O's 1s electron, in the dipole approximation, as the mean of three polarisations. The cell is made self-consistent, without spin, with a whole 1s electron or half of one taken from that O and from the cell, in the meta-GGA r²SCAN or LAK. With that density held, the empty levels are found at four special k-points. A line's energy is its level, plus the cost in total energy of the whole hole in the same functional, plus one constant for each method, which puts crystalline ZnO's highest peak at 537.6 eV, the median of seven published spectra, which span 1.1 eV. Lines are Gaussians, 1 eV wide at half height, and there are no vibrations or excitations of a second electron. Everything is for 528 to 548 eV. The edge is where the cross-section first reaches 0.25 Mb, the mean energy is weighted by it, and a peak is a maximum that stands out by 3% of the highest. An initial-state shift is the depth of r²SCAN's 1s level with no hole, less the mean in the perfect cell. The O were drawn at random. In, Ga and Zn count as bonded to O within 2.65, 2.35 and 2.5 Å, and to H within 2.45, 2.2 and 2.25, and H to O within 1.3. At three sites in r²SCAN with a whole hole, a 3×3×3 mesh in place of the four k-points changed the cross-section by 1% on average, and moved the edge and peaks by at most 0.1 eV, though a faint peak can come or go. No larger cell was tried, and no second code has repeated a spectrum. Six measured peaks of crystalline β-Ga₂O₃, In₂O₃ and Mg(OH)₂ were compared with our nearest ones. On the scale that we had fixed beforehand, from the highest peaks of ZnO and MgO, r²SCAN's with a whole hole were 1.0 eV off on average, or 30% of the peaks' spacing, which misses our bar of 15%. That matched different peaks of MgO, so after seeing the spectra we set the scale here on ZnO alone. On it the miss is 0.5 eV (15%) with a whole hole in either functional, which is no fresh test. Half a hole does as well on the oxides, but gives no separate first peak in the hydroxide. The heights weren't checked, and we found no measured spectrum of a film like these or of a defect."], "members": [{"member": "cell 1, O 128 (In2Zn2)", "r²SCAN, whole hole": 531.5, "r²SCAN, half a hole": 531.39, "LAK, whole hole": 531.5}, {"member": "cell 1, O 136 (In2Ga)", "r²SCAN, whole hole": 532.21, "r²SCAN, half a hole": 532.35, "LAK, whole hole": 532.22}, {"member": "cell 1, O 149 (In2GaZn)", "r²SCAN, whole hole": 532.07, "r²SCAN, half a hole": 531.97, "LAK, whole hole": 532.02}, {"member": "cell 1, O 156 (In2Ga)", "r²SCAN, whole hole": 531.92, "r²SCAN, half a hole": 531.86, "LAK, whole hole": 531.96}, {"member": "cell 1, O 161 (In2Ga)", "r²SCAN, whole hole": 531.98, "r²SCAN, half a hole": 531.83, "LAK, whole hole": 531.98}, {"member": "cell 1, O 164 (In4)", "r²SCAN, whole hole": 531.61, "r²SCAN, half a hole": 531.45, "LAK, whole hole": 531.57}, {"member": "cell 1, O 80 (In4)", "r²SCAN, whole hole": 531.51, "r²SCAN, half a hole": 531.35, "LAK, whole hole": 531.48}, {"member": "cell 1, O 99 (In3)", "r²SCAN, whole hole": 531.62, "r²SCAN, half a hole": 531.48, "LAK, whole hole": 531.59}, {"member": "cell 2, O 113 (In3)", "r²SCAN, whole hole": 530.81, "r²SCAN, half a hole": 530.69, "LAK, whole hole": 530.67}, {"member": "cell 2, O 116 (In3Ga)", "r²SCAN, whole hole": 531.38, "r²SCAN, half a hole": 531.22, "LAK, whole hole": 531.32}, {"member": "cell 2, O 122 (In2GaZn)", "r²SCAN, whole hole": 532.15, "r²SCAN, half a hole": 532.01, "LAK, whole hole": 532.12}, {"member": "cell 2, O 151 (In3Ga)", "r²SCAN, whole hole": 532.09, "r²SCAN, half a hole": 531.93, "LAK, whole hole": 532.05}, {"member": "cell 2, O 79 (In3)", "r²SCAN, whole hole": 531.17, "r²SCAN, half a hole": 531.07, "LAK, whole hole": 531.12}, {"member": "cell 2, O 91 (In3Zn)", "r²SCAN, whole hole": 531.74, "r²SCAN, half a hole": 531.6, "LAK, whole hole": 531.74}, {"member": "cell 2, O 92 (In2Ga)", "r²SCAN, whole hole": 532.02, "r²SCAN, half a hole": 531.95, "LAK, whole hole": 532.03}, {"member": "cell 2, O 93 (In2Ga)", "r²SCAN, whole hole": 532.16, "r²SCAN, half a hole": 532.06, "LAK, whole hole": 532.05}, {"member": "cell 3, O 100 (In4)", "r²SCAN, whole hole": 531.6, "r²SCAN, half a hole": 531.42, "LAK, whole hole": 531.59}, {"member": "cell 3, O 102 (In3Ga)", "r²SCAN, whole hole": 531.74, "r²SCAN, half a hole": 531.58, "LAK, whole hole": 531.69}, {"member": "cell 3, O 111 (In3Ga)", "r²SCAN, whole hole": 531.99, "r²SCAN, half a hole": 531.84, "LAK, whole hole": 531.97}, {"member": "cell 3, O 131 (InGaZn2)", "r²SCAN, whole hole": 532.32, "r²SCAN, half a hole": 532.24, "LAK, whole hole": 532.23}, {"member": "cell 3, O 136 (In3Ga)", "r²SCAN, whole hole": 532.1, "r²SCAN, half a hole": 531.94, "LAK, whole hole": 532.05}, {"member": "cell 3, O 147 (In3)", "r²SCAN, whole hole": 531.23, "r²SCAN, half a hole": 531.12, "LAK, whole hole": 531.23}, {"member": "cell 3, O 155 (In3Ga)", "r²SCAN, whole hole": 532.31, "r²SCAN, half a hole": 532.26, "LAK, whole hole": 532.32}, {"member": "cell 3, O 165 (In4)", "r²SCAN, whole hole": 531.87, "r²SCAN, half a hole": 531.7, "LAK, whole hole": 531.88}, {"member": "cell 4, O 100 (In2Ga)", "r²SCAN, whole hole": 531.59, "r²SCAN, half a hole": 531.53, "LAK, whole hole": 531.59}, {"member": "cell 4, O 126 (In2GaZn)", "r²SCAN, whole hole": 532.62, "r²SCAN, half a hole": 532.56, "LAK, whole hole": 532.6}, {"member": "cell 4, O 158 (In3Ga)", "r²SCAN, whole hole": 532.18, "r²SCAN, half a hole": 532.04, "LAK, whole hole": 532.13}, {"member": "cell 4, O 167 (In2Ga)", "r²SCAN, whole hole": 531.56, "r²SCAN, half a hole": 531.44, "LAK, whole hole": 531.54}, {"member": "cell 4, O 73 (In2Ga)", "r²SCAN, whole hole": 532.01, "r²SCAN, half a hole": 531.91, "LAK, whole hole": 531.96}, {"member": "cell 4, O 77 (Ga2Zn)", "r²SCAN, whole hole": 532.84, "r²SCAN, half a hole": 533.06, "LAK, whole hole": 532.82}, {"member": "cell 4, O 82 (In3)", "r²SCAN, whole hole": 530.67, "r²SCAN, half a hole": 530.55, "LAK, whole hole": 530.61}, {"member": "cell 4, O 87 (In3Zn)", "r²SCAN, whole hole": 531.49, "r²SCAN, half a hole": 531.39, "LAK, whole hole": 531.44}, {"member": "cell 5, O 112 (In2Ga)", "r²SCAN, whole hole": 531.65, "r²SCAN, half a hole": 531.54, "LAK, whole hole": 531.61}, {"member": "cell 5, O 122 (In2Zn2)", "r²SCAN, whole hole": 531.97, "r²SCAN, half a hole": 531.85, "LAK, whole hole": 531.96}, {"member": "cell 5, O 136 (In2GaZn)", "r²SCAN, whole hole": 531.71, "r²SCAN, half a hole": 531.57, "LAK, whole hole": 531.63}, {"member": "cell 5, O 155 (In3)", "r²SCAN, whole hole": 531.15, "r²SCAN, half a hole": 530.91, "LAK, whole hole": 531.11}, {"member": "cell 5, O 161 (In2Ga)", "r²SCAN, whole hole": 531.96, "r²SCAN, half a hole": 531.84, "LAK, whole hole": 531.96}, {"member": "cell 5, O 164 (In2Ga)", "r²SCAN, whole hole": 531.45, "r²SCAN, half a hole": 531.26, "LAK, whole hole": 531.42}, {"member": "cell 5, O 73 (In3Zn)", "r²SCAN, whole hole": 532.06, "r²SCAN, half a hole": 531.94, "LAK, whole hole": 532.0}, {"member": "cell 5, O 79 (InGa2)", "r²SCAN, whole hole": 531.95, "r²SCAN, half a hole": 532.19, "LAK, whole hole": 531.9}, {"member": "cell 6, O 126 (In3Zn)", "r²SCAN, whole hole": 532.11, "r²SCAN, half a hole": 532.02, "LAK, whole hole": 532.08}, {"member": "cell 6, O 129 (In3)", "r²SCAN, whole hole": 531.74, "r²SCAN, half a hole": 531.68, "LAK, whole hole": 531.7}, {"member": "cell 6, O 137 (In4)", "r²SCAN, whole hole": 531.87, "r²SCAN, half a hole": 531.71, "LAK, whole hole": 531.85}, {"member": "cell 6, O 142 (InGa2)", "r²SCAN, whole hole": 531.61, "r²SCAN, half a hole": 531.57, "LAK, whole hole": 531.53}, {"member": "cell 6, O 146 (In2GaZn)", "r²SCAN, whole hole": 532.39, "r²SCAN, half a hole": 532.33, "LAK, whole hole": 532.34}, {"member": "cell 6, O 161 (In2Zn2)", "r²SCAN, whole hole": 531.46, "r²SCAN, half a hole": 531.36, "LAK, whole hole": 531.41}, {"member": "cell 6, O 70 (In3Ga)", "r²SCAN, whole hole": 531.81, "r²SCAN, half a hole": 531.59, "LAK, whole hole": 531.76}, {"member": "cell 6, O 96 (In2Ga)", "r²SCAN, whole hole": 532.01, "r²SCAN, half a hole": 531.97, "LAK, whole hole": 531.98}, {"member": "cell 7, O 105 (Ga3)", "r²SCAN, whole hole": 532.43, "r²SCAN, half a hole": 532.45, "LAK, whole hole": 532.35}, {"member": "cell 7, O 121 (InGaZn)", "r²SCAN, whole hole": 532.02, "r²SCAN, half a hole": 531.93, "LAK, whole hole": 531.94}, {"member": "cell 7, O 154 (In3)", "r²SCAN, whole hole": 531.33, "r²SCAN, half a hole": 531.19, "LAK, whole hole": 531.27}, {"member": "cell 7, O 74 (In3Zn)", "r²SCAN, whole hole": 531.86, "r²SCAN, half a hole": 531.78, "LAK, whole hole": 531.83}, {"member": "cell 7, O 83 (In2GaZn)", "r²SCAN, whole hole": 531.77, "r²SCAN, half a hole": 531.56, "LAK, whole hole": 531.76}, {"member": "cell 7, O 85 (In3GaZn)", "r²SCAN, whole hole": 532.08, "r²SCAN, half a hole": 531.91, "LAK, whole hole": 532.09}, {"member": "cell 7, O 91 (In2Ga)", "r²SCAN, whole hole": 532.25, "r²SCAN, half a hole": 532.2, "LAK, whole hole": 532.21}, {"member": "cell 7, O 93 (In2Ga)", "r²SCAN, whole hole": 531.62, "r²SCAN, half a hole": 531.45, "LAK, whole hole": 531.65}, {"member": "cell 8, O 101 (In2Ga)", "r²SCAN, whole hole": 532.17, "r²SCAN, half a hole": 532.21, "LAK, whole hole": 532.18}, {"member": "cell 8, O 116 (In3)", "r²SCAN, whole hole": 531.48, "r²SCAN, half a hole": 531.4, "LAK, whole hole": 531.44}, {"member": "cell 8, O 137 (In3Ga)", "r²SCAN, whole hole": 532.38, "r²SCAN, half a hole": 532.3, "LAK, whole hole": 532.36}, {"member": "cell 8, O 147 (In2GaZn)", "r²SCAN, whole hole": 532.0, "r²SCAN, half a hole": 531.89, "LAK, whole hole": 531.95}, {"member": "cell 8, O 158 (In4)", "r²SCAN, whole hole": 531.03, "r²SCAN, half a hole": 530.92, "LAK, whole hole": 530.93}, {"member": "cell 8, O 79 (In2Zn2)", "r²SCAN, whole hole": 531.49, "r²SCAN, half a hole": 531.23, "LAK, whole hole": 531.46}, {"member": "cell 8, O 95 (InZn3)", "r²SCAN, whole hole": 531.66, "r²SCAN, half a hole": 531.57, "LAK, whole hole": 531.6}, {"member": "cell 8, O 99 (In2Zn2)", "r²SCAN, whole hole": 532.04, "r²SCAN, half a hole": 531.93, "LAK, whole hole": 531.99}], "agreement": {"margin": 0.1, "all methods": {"on_each_member's_sign": {"agree": 64, "disagree": 0}, "on_each_pair's_order": {"agree": 1595, "disagree": 12, "too_close_to_tell": 409}}, "r²SCAN, half a hole against r²SCAN, whole hole": {"on_each_member's_sign": {"agree": 64, "disagree": 0}, "on_each_pair's_order": {"agree": 1631, "disagree": 10, "too_close_to_tell": 375}, "mean_difference": -0.102, "mean_absolute_difference_as_percent_of_the_mean_size": 0.0, "mean_absolute_difference_in_changes_between_members_as_percent_of_their_mean_size": 18.4}, "LAK, whole hole against r²SCAN, whole hole": {"on_each_member's_sign": {"agree": 64, "disagree": 0}, "on_each_pair's_order": {"agree": 1659, "disagree": 0, "too_close_to_tell": 357}, "mean_difference": -0.0352, "mean_absolute_difference_as_percent_of_the_mean_size": 0.0, "mean_absolute_difference_in_changes_between_members_as_percent_of_their_mean_size": 8.1}}}, {"quantity": "the mean energy of an O drawn at random, in eV", "methods_and_checks": ["Plane-wave PAW DFT in VASP 6.6.1, with the potentials In_d, Ga_d_GW, Zn, O and H, at 450 eV, in a periodic amorphous cell of about 72 metal atoms, made self-consistent at the one k-point (¼, ¼, ¼). Each run begins with a rough one in PBEsol, which in a charged cell gives a BRMIX warning, as it starts from neutral atoms. Every run is a single point at a structure that r²SCAN relaxed in our DFT code, in a cell that a learned potential had quenched. The O K edge is the absorption of X-rays by one O's 1s electron, in the dipole approximation, as the mean of three polarisations. The cell is made self-consistent, without spin, with a whole 1s electron or half of one taken from that O and from the cell, in the meta-GGA r²SCAN or LAK. With that density held, the empty levels are found at four special k-points. A line's energy is its level, plus the cost in total energy of the whole hole in the same functional, plus one constant for each method, which puts crystalline ZnO's highest peak at 537.6 eV, the median of seven published spectra, which span 1.1 eV. Lines are Gaussians, 1 eV wide at half height, and there are no vibrations or excitations of a second electron. Everything is for 528 to 548 eV. The edge is where the cross-section first reaches 0.25 Mb, the mean energy is weighted by it, and a peak is a maximum that stands out by 3% of the highest. An initial-state shift is the depth of r²SCAN's 1s level with no hole, less the mean in the perfect cell. The O were drawn at random. In, Ga and Zn count as bonded to O within 2.65, 2.35 and 2.5 Å, and to H within 2.45, 2.2 and 2.25, and H to O within 1.3. At three sites in r²SCAN with a whole hole, a 3×3×3 mesh in place of the four k-points changed the cross-section by 1% on average, and moved the edge and peaks by at most 0.1 eV, though a faint peak can come or go. No larger cell was tried, and no second code has repeated a spectrum. Six measured peaks of crystalline β-Ga₂O₃, In₂O₃ and Mg(OH)₂ were compared with our nearest ones. On the scale that we had fixed beforehand, from the highest peaks of ZnO and MgO, r²SCAN's with a whole hole were 1.0 eV off on average, or 30% of the peaks' spacing, which misses our bar of 15%. That matched different peaks of MgO, so after seeing the spectra we set the scale here on ZnO alone. On it the miss is 0.5 eV (15%) with a whole hole in either functional, which is no fresh test. Half a hole does as well on the oxides, but gives no separate first peak in the hydroxide. The heights weren't checked, and we found no measured spectrum of a film like these or of a defect."], "members": [{"member": "cell 1, O 128 (In2Zn2)", "r²SCAN, whole hole": 538.27, "r²SCAN, half a hole": 538.42, "LAK, whole hole": 538.23}, {"member": "cell 1, O 136 (In2Ga)", "r²SCAN, whole hole": 538.16, "r²SCAN, half a hole": 538.47, "LAK, whole hole": 538.15}, {"member": "cell 1, O 149 (In2GaZn)", "r²SCAN, whole hole": 538.85, "r²SCAN, half a hole": 539.13, "LAK, whole hole": 538.83}, {"member": "cell 1, O 156 (In2Ga)", "r²SCAN, whole hole": 538.54, "r²SCAN, half a hole": 538.88, "LAK, whole hole": 538.53}, {"member": "cell 1, O 161 (In2Ga)", "r²SCAN, whole hole": 538.42, "r²SCAN, half a hole": 538.76, "LAK, whole hole": 538.41}, {"member": "cell 1, O 164 (In4)", "r²SCAN, whole hole": 538.41, "r²SCAN, half a hole": 538.49, "LAK, whole hole": 538.41}, {"member": "cell 1, O 80 (In4)", "r²SCAN, whole hole": 538.17, "r²SCAN, half a hole": 538.22, "LAK, whole hole": 538.15}, {"member": "cell 1, O 99 (In3)", "r²SCAN, whole hole": 538.06, "r²SCAN, half a hole": 538.22, "LAK, whole hole": 538.02}, {"member": "cell 2, O 113 (In3)", "r²SCAN, whole hole": 538.33, "r²SCAN, half a hole": 538.39, "LAK, whole hole": 538.28}, {"member": "cell 2, O 116 (In3Ga)", "r²SCAN, whole hole": 538.14, "r²SCAN, half a hole": 538.23, "LAK, whole hole": 538.12}, {"member": "cell 2, O 122 (In2GaZn)", "r²SCAN, whole hole": 538.47, "r²SCAN, half a hole": 538.68, "LAK, whole hole": 538.45}, {"member": "cell 2, O 151 (In3Ga)", "r²SCAN, whole hole": 538.33, "r²SCAN, half a hole": 538.55, "LAK, whole hole": 538.32}, {"member": "cell 2, O 79 (In3)", "r²SCAN, whole hole": 538.31, "r²SCAN, half a hole": 538.45, "LAK, whole hole": 538.28}, {"member": "cell 2, O 91 (In3Zn)", "r²SCAN, whole hole": 538.21, "r²SCAN, half a hole": 538.38, "LAK, whole hole": 538.21}, {"member": "cell 2, O 92 (In2Ga)", "r²SCAN, whole hole": 538.21, "r²SCAN, half a hole": 538.45, "LAK, whole hole": 538.17}, {"member": "cell 2, O 93 (In2Ga)", "r²SCAN, whole hole": 538.58, "r²SCAN, half a hole": 538.87, "LAK, whole hole": 538.55}, {"member": "cell 3, O 100 (In4)", "r²SCAN, whole hole": 538.46, "r²SCAN, half a hole": 538.58, "LAK, whole hole": 538.47}, {"member": "cell 3, O 102 (In3Ga)", "r²SCAN, whole hole": 538.51, "r²SCAN, half a hole": 538.67, "LAK, whole hole": 538.51}, {"member": "cell 3, O 111 (In3Ga)", "r²SCAN, whole hole": 538.45, "r²SCAN, half a hole": 538.74, "LAK, whole hole": 538.44}, {"member": "cell 3, O 131 (InGaZn2)", "r²SCAN, whole hole": 538.74, "r²SCAN, half a hole": 539.05, "LAK, whole hole": 538.7}, {"member": "cell 3, O 136 (In3Ga)", "r²SCAN, whole hole": 538.38, "r²SCAN, half a hole": 538.69, "LAK, whole hole": 538.41}, {"member": "cell 3, O 147 (In3)", "r²SCAN, whole hole": 538.21, "r²SCAN, half a hole": 538.26, "LAK, whole hole": 538.2}, {"member": "cell 3, O 155 (In3Ga)", "r²SCAN, whole hole": 538.69, "r²SCAN, half a hole": 538.99, "LAK, whole hole": 538.72}, {"member": "cell 3, O 165 (In4)", "r²SCAN, whole hole": 538.24, "r²SCAN, half a hole": 538.41, "LAK, whole hole": 538.27}, {"member": "cell 4, O 100 (In2Ga)", "r²SCAN, whole hole": 538.1, "r²SCAN, half a hole": 538.28, "LAK, whole hole": 538.1}, {"member": "cell 4, O 126 (In2GaZn)", "r²SCAN, whole hole": 538.48, "r²SCAN, half a hole": 538.83, "LAK, whole hole": 538.45}, {"member": "cell 4, O 158 (In3Ga)", "r²SCAN, whole hole": 538.56, "r²SCAN, half a hole": 538.77, "LAK, whole hole": 538.55}, {"member": "cell 4, O 167 (In2Ga)", "r²SCAN, whole hole": 538.53, "r²SCAN, half a hole": 538.8, "LAK, whole hole": 538.5}, {"member": "cell 4, O 73 (In2Ga)", "r²SCAN, whole hole": 538.81, "r²SCAN, half a hole": 539.11, "LAK, whole hole": 538.78}, {"member": "cell 4, O 77 (Ga2Zn)", "r²SCAN, whole hole": 538.66, "r²SCAN, half a hole": 539.12, "LAK, whole hole": 538.64}, {"member": "cell 4, O 82 (In3)", "r²SCAN, whole hole": 537.89, "r²SCAN, half a hole": 537.95, "LAK, whole hole": 537.88}, {"member": "cell 4, O 87 (In3Zn)", "r²SCAN, whole hole": 538.16, "r²SCAN, half a hole": 538.28, "LAK, whole hole": 538.11}, {"member": "cell 5, O 112 (In2Ga)", "r²SCAN, whole hole": 538.21, "r²SCAN, half a hole": 538.49, "LAK, whole hole": 538.16}, {"member": "cell 5, O 122 (In2Zn2)", "r²SCAN, whole hole": 538.3, "r²SCAN, half a hole": 538.57, "LAK, whole hole": 538.28}, {"member": "cell 5, O 136 (In2GaZn)", "r²SCAN, whole hole": 538.4, "r²SCAN, half a hole": 538.63, "LAK, whole hole": 538.37}, {"member": "cell 5, O 155 (In3)", "r²SCAN, whole hole": 538.41, "r²SCAN, half a hole": 538.53, "LAK, whole hole": 538.39}, {"member": "cell 5, O 161 (In2Ga)", "r²SCAN, whole hole": 538.33, "r²SCAN, half a hole": 538.57, "LAK, whole hole": 538.32}, {"member": "cell 5, O 164 (In2Ga)", "r²SCAN, whole hole": 538.49, "r²SCAN, half a hole": 538.66, "LAK, whole hole": 538.47}, {"member": "cell 5, O 73 (In3Zn)", "r²SCAN, whole hole": 538.4, "r²SCAN, half a hole": 538.63, "LAK, whole hole": 538.37}, {"member": "cell 5, O 79 (InGa2)", "r²SCAN, whole hole": 538.2, "r²SCAN, half a hole": 538.51, "LAK, whole hole": 538.12}, {"member": "cell 6, O 126 (In3Zn)", "r²SCAN, whole hole": 538.42, "r²SCAN, half a hole": 538.57, "LAK, whole hole": 538.39}, {"member": "cell 6, O 129 (In3)", "r²SCAN, whole hole": 538.32, "r²SCAN, half a hole": 538.46, "LAK, whole hole": 538.28}, {"member": "cell 6, O 137 (In4)", "r²SCAN, whole hole": 537.89, "r²SCAN, half a hole": 538.07, "LAK, whole hole": 537.91}, {"member": "cell 6, O 142 (InGa2)", "r²SCAN, whole hole": 538.4, "r²SCAN, half a hole": 538.61, "LAK, whole hole": 538.36}, {"member": "cell 6, O 146 (In2GaZn)", "r²SCAN, whole hole": 538.6, "r²SCAN, half a hole": 538.85, "LAK, whole hole": 538.56}, {"member": "cell 6, O 161 (In2Zn2)", "r²SCAN, whole hole": 538.44, "r²SCAN, half a hole": 538.65, "LAK, whole hole": 538.4}, {"member": "cell 6, O 70 (In3Ga)", "r²SCAN, whole hole": 538.69, "r²SCAN, half a hole": 538.99, "LAK, whole hole": 538.71}, {"member": "cell 6, O 96 (In2Ga)", "r²SCAN, whole hole": 538.51, "r²SCAN, half a hole": 538.81, "LAK, whole hole": 538.46}, {"member": "cell 7, O 105 (Ga3)", "r²SCAN, whole hole": 539.01, "r²SCAN, half a hole": 539.31, "LAK, whole hole": 538.99}, {"member": "cell 7, O 121 (InGaZn)", "r²SCAN, whole hole": 538.41, "r²SCAN, half a hole": 538.71, "LAK, whole hole": 538.33}, {"member": "cell 7, O 154 (In3)", "r²SCAN, whole hole": 538.42, "r²SCAN, half a hole": 538.47, "LAK, whole hole": 538.39}, {"member": "cell 7, O 74 (In3Zn)", "r²SCAN, whole hole": 537.96, "r²SCAN, half a hole": 538.14, "LAK, whole hole": 537.95}, {"member": "cell 7, O 83 (In2GaZn)", "r²SCAN, whole hole": 538.72, "r²SCAN, half a hole": 538.94, "LAK, whole hole": 538.74}, {"member": "cell 7, O 85 (In3GaZn)", "r²SCAN, whole hole": 538.53, "r²SCAN, half a hole": 538.72, "LAK, whole hole": 538.55}, {"member": "cell 7, O 91 (In2Ga)", "r²SCAN, whole hole": 538.38, "r²SCAN, half a hole": 538.62, "LAK, whole hole": 538.37}, {"member": "cell 7, O 93 (In2Ga)", "r²SCAN, whole hole": 538.57, "r²SCAN, half a hole": 538.77, "LAK, whole hole": 538.56}, {"member": "cell 8, O 101 (In2Ga)", "r²SCAN, whole hole": 537.98, "r²SCAN, half a hole": 538.28, "LAK, whole hole": 537.96}, {"member": "cell 8, O 116 (In3)", "r²SCAN, whole hole": 538.56, "r²SCAN, half a hole": 538.73, "LAK, whole hole": 538.53}, {"member": "cell 8, O 137 (In3Ga)", "r²SCAN, whole hole": 538.38, "r²SCAN, half a hole": 538.65, "LAK, whole hole": 538.36}, {"member": "cell 8, O 147 (In2GaZn)", "r²SCAN, whole hole": 538.44, "r²SCAN, half a hole": 538.73, "LAK, whole hole": 538.43}, {"member": "cell 8, O 158 (In4)", "r²SCAN, whole hole": 538.07, "r²SCAN, half a hole": 538.11, "LAK, whole hole": 538.06}, {"member": "cell 8, O 79 (In2Zn2)", "r²SCAN, whole hole": 538.48, "r²SCAN, half a hole": 538.65, "LAK, whole hole": 538.46}, {"member": "cell 8, O 95 (InZn3)", "r²SCAN, whole hole": 538.59, "r²SCAN, half a hole": 538.74, "LAK, whole hole": 538.52}, {"member": "cell 8, O 99 (In2Zn2)", "r²SCAN, whole hole": 538.62, "r²SCAN, half a hole": 538.82, "LAK, whole hole": 538.58}], "agreement": {"margin": 0.1, "all methods": {"on_each_member's_sign": {"agree": 64, "disagree": 0}, "on_each_pair's_order": {"agree": 1322, "disagree": 2, "too_close_to_tell": 692}}, "r²SCAN, half a hole against r²SCAN, whole hole": {"on_each_member's_sign": {"agree": 64, "disagree": 0}, "on_each_pair's_order": {"agree": 1357, "disagree": 1, "too_close_to_tell": 658}, "mean_difference": 0.213, "mean_absolute_difference_as_percent_of_the_mean_size": 0.0, "mean_absolute_difference_in_changes_between_members_as_percent_of_their_mean_size": 39.6}, "LAK, whole hole against r²SCAN, whole hole": {"on_each_member's_sign": {"agree": 64, "disagree": 0}, "on_each_pair's_order": {"agree": 1441, "disagree": 0, "too_close_to_tell": 575}, "mean_difference": -0.0202, "mean_absolute_difference_as_percent_of_the_mean_size": 0.0, "mean_absolute_difference_in_changes_between_members_as_percent_of_their_mean_size": 10.3}}}]}